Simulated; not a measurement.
{"formula": "CaMgPd2Si2", "space_group": "P-3m1", "property": "relaxed structure and formation energy", "method": {"name": "r²SCAN", "program": "dft", "known_error": "On alloys and other crystals with few anions or none in our tests, it missed measured formation enthalpies by 0.05 eV per atom and volumes by 1.5% on average. Its competing phases and elements may have used any of our builds. Put on one zero, their energies agreed within 0.13 meV per atom in nine of ten, but about one magnetic run in fifty ended in another state."}, "notes": ["A learned potential took the relaxation's first steps, and DFT finished it. No distortion of lower symmetry was looked for, except any that an order of spins or orbitals brings, so the crystal may be unstable against one.", "The hull is built from a list of measured and predicted phases of these elements, in the same method. Most of those were relaxed by a learned potential and then loosely by DFT, which in a few left the potential's cell as it was.", "In our tests the cohesive energies of 22 transition metals missed by 0.4 eV per atom on average, and a compound carries its elements' errors in proportion.", "The states at the Fermi level are averaged over about 0.1 eV.", "Our list of phases has no other structure of this formula, so none was compared."], "structure": {"cell": {"a": 4.246, "c": 6.992}, "sites": [["Ca", "1a", 0, 0, 0], ["Mg", "1b", 0, 0, 0.5], ["Pd", "2d", "1/3", "2/3", 0.3253], ["Si", "2d", "1/3", "2/3", 0.7069]], "relaxed_in": "r²SCAN", "before_relaxation": {"source": "a calculated one from the Alexandria database", "space_group": "P-3m1", "cell": {"a": 4.28, "c": 6.962}, "sites": [["Ca", "1a", 0, 0, 0], ["Mg", "1b", 0, 0, 0.5], ["Pd", "2d", "1/3", "2/3", 0.3214], ["Si", "2d", "1/3", "2/3", 0.709]]}}, "values": {"formation_energy_eV_per_atom": -0.685, "energy_above_hull_meV_per_atom": 44, "cohesive_energy_eV_per_atom": 4.24, "band_gap_eV": 0.0, "states_at_fermi_level_per_eV_per_atom": 0.41, "unenhanced_sommerfeld_coefficient_mJ_per_K2_per_mol_of_atoms": 0.96, "density_g_per_cm3": 5.07, "volume_Å3_per_atom": 18.2, "magnetic_order": "none", "dimensions_of_bonding": 3, "is_polar": false, "nearest_neighbours_Å": {"Pd–Si": 2.46, "Mg–Pd": 2.74, "Ca–Si": 3.2}, "neighbours": {"Ca": "6 Si at 3.20 Å, 6 Pd at 3.34 Å and 2 Mg at 3.50 Å", "Mg": "6 Pd at 2.74 Å, 6 Si at 2.85 Å and 2 Ca at 3.50 Å", "Pd": "4 Si (3 at 2.46 and 1 at 2.67 Å), 3 Mg at 2.74 Å and 3 Ca at 3.34 Å", "Si": "4 Pd (3 at 2.46 and 1 at 2.67 Å), 3 Mg at 2.85 Å and 3 Ca at 3.20 Å"}, "shortest_distances_of_other_pairs_Å": {"Pd–Pd": 3.46, "Si–Si": 3.79}, "lowest_mixture_of_other_formulas": [{"formula": "Ca2PdSi3", "space_group": "P6/mmm", "share_of_atoms": 0.333, "formation_energy_eV_per_atom": -0.733, "structure_is_by_analogy": true}, {"formula": "CaPd2Si2", "space_group": "I4/mmm", "share_of_atoms": 0.278, "formation_energy_eV_per_atom": -0.815, "structure_is_from": "the Materials Project"}, {"formula": "Mg4Pd4Si3", "space_group": "C2/c", "share_of_atoms": 0.204, "formation_energy_eV_per_atom": -0.617, "structure_is_by_analogy": true}, {"formula": "MgPd", "space_group": "Pm-3m", "share_of_atoms": 0.185, "formation_energy_eV_per_atom": -0.717, "structure_is_from": "the Materials Project"}], "energy_above_that_mixture_meV_per_atom": 44}, "notes_on_the_results": {"notes": ["The formation energy is relative to fcc Ca, hcp Mg, fcc Pd (ferromagnetic in r²SCAN, unlike the real metal; the moments lower that metal by about 10 meV per Pd atom) and diamond Si.", "No lower state came from starting with parallel spins."]}, "run_times": {"relaxation_and_ground_state": ["The learned potential PET-MAD, first guess at the structure, which DFT may not use (6 atoms): 11 s on 4 vCPUs (AMD EPYC).", "r²SCAN single point, 5 runs (6 atoms): from 9 s (375 k-points, light settings) to 17 s (972 k-points) on 4 vCPUs (Intel Xeon), summing to 64 s.", "r²SCAN relaxation (6 atoms, 450 k-points, 6 steps): 18 s on 4 vCPUs (Intel Xeon).", "r²SCAN relaxation (6 atoms, 972 k-points, 6 steps): 8 s on 16 vCPUs (Intel Xeon).", "r²SCAN single point with band energies (6 atoms, 450 k-points, bands at 231 k-points): 38 s on 4 vCPUs (Intel Xeon).", "Together these used 11 vCPU-minutes."]}}